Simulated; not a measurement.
{"formula": "CrPaAsO6", "space_group": "P-31c", "property": "orbital make-up of the electronic states", "method": {"name": "r²SCAN+U (U = 1 eV on Cr), with Löwdin's projections of the states", "program": "our DFT code", "known_error": "In our tests on eleven compounds of Cr to Ni, VASP's U, which acts on other orbitals than our DFT code's, gave the d states 1 to 9 points more of the valence edge, in one made the lowest empty state another band's, and moved the d states' centre up by up to 0.4 eV and the anion's p down by up to 0.6 in the five where those were compared, while another choice of orbitals often changes a share by 10 to 60% of itself."}, "notes": ["Our DFT code projects the states on free atoms' orbitals, made orthogonal by Löwdin's method, and our own script averages over energy, so counts and shares are approximate.", "A shell's centre is the mean energy of the middle 80% of its filled states, over all its element's atoms, and its marks are the means around their 10% and 90% points. Its count includes its share of the bonds, so a formally empty shell has one too.", "What a shell has below the lowest energy that is counted, as in the 2s bands of N, O and F, is left out, so its count can be short.", "Energies are from the Fermi level, and states are counted down to −12 eV, or −17 for As 4s. A shell may have gaps between its marks, so its centre is a mean and needn't be a level. Weight in a distant band can pull a mark far out, and the centre too.", "The U lowers the filled states of the shell that it acts on and raises the empty ones, so these figures depend on its size.", "In reality the 5f states of Pa are much changed by spin–orbit coupling and by correlation, which are left out, so their figures are only a rough guide.", "Densities of states are of both spins, and are converged to about 5%, except beside narrow peaks and in dips. Those at the Fermi level are averaged over about 0.1 eV, so beside a steep edge they take in its tail.", "The rest of the states lies in shells that aren't named, such as most elements' outer s, or in no orbital, as between the atoms. Most metals' empty p shells aren't projected on, so their neighbours' counts and shares take in part of that weight.", "The d shell of Pa is wide enough to take in part of the neighbours' states, so its weight in the filled states and at the Fermi level can be too high.", "The remaining notes are on the crystal's structure and ground state.", "Few compounds of Pa have been made, so a missing competing phase is likelier than usual.", "r²SCAN+U can choose the wrong magnetic order, or give one to a crystal that really has none."], "caution": "The crystal's structure or ground state is in some doubt; see the notes after the results.", "structure": {"cell": {"a": 5.254, "c": 8.707}, "sites": [["Cr", "2c", "1/3", "2/3", 0.25], ["Pa", "2d", "2/3", "1/3", 0.25], ["As", "2b", 0, 0, 0], ["O", "12i", 0.0263, 0.337, 0.1246]], "relaxed_in": "r²SCAN+U (U = 1 eV on Cr)", "starting_structure": "a calculated one from the Alexandria database"}, "values": {"filled_shells": {"Cr 3d": {"electrons_per_atom": 4.1, "centre_eV": -3.32, "lower_mark_eV": -5.9, "upper_mark_eV": -1.3}, "Pa 6d": {"electrons_per_atom": 1.5, "centre_eV": -5.08, "lower_mark_eV": -7.2, "upper_mark_eV": -2.5}, "Pa 5f": {"electrons_per_atom": 1.5, "centre_eV": -3.38, "lower_mark_eV": -5.9, "upper_mark_eV": -1.4}, "As 4s": {"electrons_per_atom": 1.3, "centre_eV": -8.95, "lower_mark_eV": -12.6, "upper_mark_eV": -0.3}, "As 4p": {"electrons_per_atom": 1.4, "centre_eV": -6.61, "lower_mark_eV": -7.3, "upper_mark_eV": -4.0}, "O 2p": {"electrons_per_atom": 4.7, "centre_eV": -4.14, "lower_mark_eV": -6.8, "upper_mark_eV": -2.1}}, "states_at_the_fermi_level_per_eV_per_atom": 0.08, "mean_states_per_eV_per_atom_in_ranges_from_the_fermi_level": {"−1.5 to 0 eV": 0.18, "−0.3 to 0 eV": 0.1, "0 to 0.3 eV": 0.15, "0 to 1.5 eV": 0.074}, "shares_at_the_fermi_level_percent": {"O 2p": 40, "As 4s": 24, "Cr 3d": 15, "Pa 5f": 9, "Pa 6d": 2, "the rest": 10}, "states_at_the_fermi_level_per_eV_per_atom_of_its_element": {"Cr 3d": 0.11, "Pa 6d": 0.017, "Pa 5f": 0.063, "As 4s": 0.17, "As 4p": 0.002, "O 2p": 0.048}}, "ground_state": {"method": "r²SCAN+U", "program": "our DFT code", "energy_above_hull_meV_per_atom": 339, "magnetic_order": "ferromagnetic"}, "notes_on_the_results": {"notes": ["Within 1.5 eV of the Fermi level the density of states, per eV and atom and averaged over about 0.1 eV, is highest (0.46) at the lower end of that range. Unaveraged, it is under 0.002, as in a gap or a very light band, from about +0.92 to +1.62 eV.", "The remaining notes are on the crystal's structure and ground state.", "The electrons with a U may settle in several states, and this is the lowest that a search found in this cell.", "The crystal comes out as a metal with its U, which suits insulators: a U favours moments, and an order of charges or orbitals that would open a gap can be missed."]}, "run_times": {"this_property": ["Our DFT code, r²SCAN+U single point with density of states (18 atoms, 256 k-points, 1,800-point k-mesh for the density of states, spin-polarised): 90 s on 16 vCPUs (Intel Xeon)."]}}